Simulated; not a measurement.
{"formula": "Nb2MnPd", "space_group": "P4/mmm", "property": "Bader charges", "method": {"name": "r²SCAN, with Bader's analysis of the density", "program": "our DFT code", "known_error": "In our tests on over 100 crystals, our DFT code's and VASP's mean charges of an element differed by 0.01 e in the median, and by about 0.3 e at most, in perchlorates, where our DFT code's match a calculation with all the electrons."}, "notes": ["A Bader charge is not an oxidation state: in a salt it's usually smaller, and in an alloy it also counts how the atoms share the space.", "Our own script averages the atoms' charges, and gives any maximum of the density on a bond between two like atoms of a non-metal or metalloid to those atoms.", "Electrons between the atoms, as in an electride, count as an atom's unless the density has a maximum there.", "The remaining notes are on the crystal's structure and ground state.", "r²SCAN can give a metal moments that are too large, or that the real one lacks, and can choose the wrong order."], "values": {"mean_charges_e": {"Nb": 0.56, "Mn": -0.2, "Pd": -0.91}, "mean_basin_volumes_Å3": {"Nb": 15.9, "Mn": 14.6, "Pd": 18.2}}, "structure": {"cell": {"a": 2.829, "c": 8.057}, "sites": [["Nb", "2g", 0, 0, 0.2449], ["Mn", "1c", 0.5, 0.5, 0], ["Pd", "1d", 0.5, 0.5, 0.5]], "relaxed_in": "r²SCAN", "starting_structure": "a calculated one from the Alexandria database"}, "ground_state": {"method": "r²SCAN", "program": "our DFT code", "energy_above_hull_meV_per_atom": 129, "magnetic_order": "antiferromagnetic"}, "run_times": {"this_property": ["Our DFT code, r²SCAN single point with Bader charges (8 atoms, 676 k-points, spin-polarised): 51 s on 4 vCPUs (AMD EPYC)."]}}